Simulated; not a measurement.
{"subject": "a clean grain boundary", "material": "Ru (hcp)", "boundary": "(10-17)[1-210] symmetric tilt boundary", "method": "Plane-wave PAW DFT in our DFT code, at 0 K, without vibrations or spin–orbit coupling. The cell is a periodic bicrystal of 94 atoms, with two equivalent boundaries about 14 Å apart. r²SCAN relaxed its atoms (to 0.01 eV/Å, from a shaken start in place of the program's test for saddles) and its third vector, with the other two held at r²SCAN's bulk lattice. The boundary's energy is the bicrystal's excess over the perfect crystal, on the same k-points in the plane. The work of separation is the energy to part one boundary into two faces in the same repeat, so it has no plastic work and no larger reconstruction. The faces are as the cut leaves them, and may keep part of the boundary. r²SCAN relaxed the faces on a coarser mesh, and their energy is on the bicrystal's. The values in PBEsol and RPBE are single points on r²SCAN's structures, scaled evenly to each method's own bulk volume. The bicrystal's mesh has 80 k-points, a Gaussian smearing of 0.15 eV is extrapolated to none, and the smooth cutoff's middle is 450 eV in r²SCAN, 450 eV in PBEsol and 450 eV in RPBE. The search for lower electronic states was on for these energies.", "search": "Potentials only proposed the structures. 683 trials, many with annealing, varied the grains' slide and the boundary's number of atoms, in repeats of up to 2 coincidence cells. Most ran on the learned potential NEP89, and the learned potential PET-MAD ranked the best. The first two searches, which were independent, ended on the same energy. r²SCAN relaxed 3 candidates, and this is the lowest that ended soundly, or the simplest within 0.003 J/m² plus 0.7% of it. The cut is the weakest that the potential found among 67 flat and wavy ones, with the two weakest compared in r²SCAN.", "lab_check": "This sort missed its lab check, of clean boundaries in metals. The median of three of our higher-energy boundaries stood for a polycrystal. The energies were measured hot, and ours are at 0 K. Works of separation are unchecked.", "our_tests": "These are of samples from all our crystals. Of 62 boundaries searched again, about three times as long and from other seeds, 4 fell by 3 to 5% in energy and no other by over 1%. In 30, grains 1.7 times as thick changed the energy by 1.3% on average (at most 6.5%), and the excess volume by 0.03 Å (10% of its mean). Relaxing 13 again, with no symmetry and the program's own tolerances and test for saddles, left 12 within 0.5%, while one grain of the other transformed. On six, VASP's r²SCAN was within 3% of our DFT code's in the work of separation, and in the energy within 4%, or 0.003 J/m² for a twin of 0.02.", "geometry": {"relation": "The upper grain is the lower one turned by 180° about the boundary's normal.", "disorientation_deg": 29, "lower_grain's_directions": {"x": "[1-210]", "y": "[70-7-2]"}, "r²SCAN_lattice_constants_A": [2.704, 2.704, 4.262], "in_series": ["symmetric tilt about [1-210], at 29° (the tilt angle, which is 0° on (0001))"]}, "boundary_energy_J_m2": {"r²SCAN": 1.738, "PBEsol": 1.858, "RPBE": 1.585}, "work_of_separation_J_m2": {"r²SCAN": 4.59, "PBEsol": 4.92, "RPBE": 3.8}, "agreement": "The methods agree on the sign of the boundary's energy, and span 16% of r²SCAN's value. The methods agree on the sign of the work of separation, and span 24% of r²SCAN's value.", "r²SCAN_form": {"about": "A bond joins atoms within 3.24 Å. An atom is disturbed if its nearest shells, of twelve or more atoms, lie, as a root mean square, over a tenth of the shortest bond from their places in either grain. A hole's radius is the distance from its middle to the nearest nucleus. Counts are for one boundary.", "excess_volume_A3_per_A2": 0.24, "repeat_in_coincidence_cells": 1, "repeat's_area_A2": 45.8, "the_boundary's_plane_is": "no mirror or glide plane", "disturbed_atoms_per_nm2": 37.1, "net_bonds_missing_per_nm2": 17.5, "bonds_cut_in_separation_per_nm2": 41.5, "shortest_distances_A": {"bicrystal": {"Ru–Ru": 2.48}, "bulk": {"Ru–Ru": 2.64}}, "roomiest_hole's_radius_A": {"bicrystal": 2.12, "bulk": 1.89}}, "r²SCAN_sites": {"about": "The 12 most disturbed of the boundary's unlike sites, and then the bulk's.", "columns": ["element", "height_over_the_boundary_A", "in_each_repeat", "bonds", "shortest_bond_A", "mean_bond_A", "voronoi_volume_A3", "bader_charge_e"], "rows": [["Ru", 0.26, 1, 10, 2.58, 2.62, 14.0, -0.04], ["Ru", 1.22, 1, 10, 2.48, 2.61, 13.6, -0.07], ["Ru", -0.56, 1, 12, 2.57, 2.73, 14.4, 0.02], ["Ru", 0.11, 1, 11, 2.54, 2.67, 14.2, -0.01], ["Ru", 2.36, 1, 11, 2.64, 2.68, 14.3, -0.04], ["Ru", -0.96, 1, 11, 2.51, 2.64, 13.4, -0.03], ["Ru", -2.17, 1, 11, 2.6, 2.7, 14.7, 0.0], ["Ru", -1.59, 1, 11, 2.6, 2.67, 14.4, -0.02], ["Ru", 1.92, 1, 11, 2.59, 2.66, 14.0, 0.01], ["Ru", 1.73, 1, 11, 2.54, 2.69, 14.6, 0.03], ["Ru", -1.8, 1, 11, 2.56, 2.63, 13.3, -0.03], ["Ru", -0.34, 1, 10, 2.48, 2.68, 14.9, 0.05], ["Ru", "bulk", null, 12, 2.64, 2.67, 13.5, 0.0]]}, "r²SCAN_other_forms": [{"repeat_in_coincidence_cells": 1, "boundary_energy_J_m2": 1.833, "excess_volume_A3_per_A2": 0.22}, {"repeat_in_coincidence_cells": 1, "boundary_energy_J_m2": 1.878, "excess_volume_A3_per_A2": 0.21}], "r²SCAN_structure": {"about": "The relaxed bicrystal, in Cartesian Å. One boundary lies at z = 14.09, and the other at about 0.", "cell": [[2.704, 0.0, 0.0], [-1.352, 16.938, 0.0], [0.0, 0.0, 28.179]], "atoms": ["Ru 1.35 2.55 0.11", "Ru 1.35 10.78 0.26", "Ru 0.00 12.93 0.73", "Ru 0.00 6.58 1.22", "Ru 1.35 15.32 1.39", "Ru 1.35 8.67 1.73", "Ru 1.35 0.61 1.92", "Ru 0.00 2.85 2.36", "Ru 0.00 10.96 2.45", "Ru 1.35 5.12 2.97", "Ru 1.35 13.24 2.98", "Ru 0.00 15.49 3.61", "Ru 0.00 7.46 3.62", "Ru 0.00 0.85 4.11", "Ru 1.35 9.68 4.27", "Ru 1.35 3.11 4.68", "Ru 0.00 11.96 4.86", "Ru 0.00 5.40 5.20", "Ru 1.35 14.20 5.46", "Ru 1.35 7.65 5.91", "Ru 0.00 16.49 6.02", "Ru 0.00 1.83 6.52", "Ru 0.00 9.90 6.52", "Ru 1.35 4.09 7.10", "Ru 1.35 12.15 7.13", "Ru 0.00 14.42 7.70", "Ru 0.00 6.37 7.73", "Ru 1.35 16.73 8.26", "Ru 1.35 8.59 8.42", "Ru 1.35 1.99 8.80", "Ru 0.00 10.87 9.02", "Ru 0.00 4.36 9.29", "Ru 1.35 13.13 9.55", "Ru 1.35 6.53 10.08", "Ru 0.00 15.42 10.12", "Ru 0.00 8.84 10.64", "Ru 0.00 0.81 10.86", "Ru 1.35 3.07 11.06", "Ru 1.35 11.06 11.34", "Ru 0.00 13.34 11.80", "Ru 0.00 5.22 11.92", "Ru 1.35 15.59 12.29", "Ru 1.35 7.49 12.50", "Ru 0.00 2.61 13.12", "Ru 0.00 9.72 13.17", "Ru 1.35 0.46 13.53", "Ru 1.35 12.28 13.75", "Ru 0.00 14.39 14.20", "Ru 0.00 6.16 14.35", "Ru 1.35 4.00 14.82", "Ru 1.35 10.36 15.31", "Ru 0.00 1.62 15.48", "Ru 0.00 8.27 15.82", "Ru 0.00 16.32 16.01", "Ru 1.35 14.08 16.45", "Ru 1.35 5.98 16.54", "Ru 0.00 11.82 17.06", "Ru 0.00 3.70 17.07", "Ru 1.35 1.45 17.70", "Ru 1.35 9.47 17.71", "Ru 1.35 16.09 18.20", "Ru 0.00 7.26 18.36", "Ru 0.00 13.83 18.77", "Ru 1.35 4.98 18.95", "Ru 1.35 11.54 19.29", "Ru 0.00 2.74 19.55", "Ru 0.00 9.29 20.00", "Ru 1.35 0.45 20.11", "Ru 1.35 15.11 20.61", "Ru 1.35 7.04 20.61", "Ru 0.00 12.85 21.19", "Ru 0.00 4.79 21.22", "Ru 1.35 2.52 21.79", "Ru 1.35 10.56 21.82", "Ru 0.00 0.21 22.35", "Ru 0.00 8.34 22.51", "Ru 0.00 14.95 22.89", "Ru 1.35 6.07 23.11", "Ru 1.35 12.58 23.38", "Ru 0.00 3.81 23.64", "Ru 0.00 10.41 24.17", "Ru 1.35 1.51 24.21", "Ru 1.35 8.10 24.73", "Ru 1.35 16.13 24.95", "Ru 0.00 13.87 25.14", "Ru 0.00 5.88 25.43", "Ru 1.35 3.59 25.89", "Ru 1.35 11.72 26.01", "Ru 0.00 1.35 26.38", "Ru 0.00 9.44 26.58", "Ru 1.35 14.32 27.21", "Ru 1.35 7.22 27.26", "Ru 0.00 16.48 27.62", "Ru 0.00 4.66 27.84"]}, "run_times": ["search for the boundary's low forms, on the learned potential NEP89 (in LAMMPS) and the learned potential PET-MAD, 2 runs: 584 to 627 s each on 16 vCPUs (AMD EPYC).", "r²SCAN relaxation of the bulk, in our DFT code (2 atoms): 21 s on 16 vCPUs (AMD EPYC).", "r²SCAN relaxation of one form of the boundary, with single points of it and of the perfect crystal, in our DFT code, 3 runs (92 to 96 atoms): 455 to 823 s each on 16 vCPUs (AMD EPYC, Intel Xeon).", "r²SCAN single points of the bicrystal and the perfect crystal, in our DFT code, in which at least one calculation stopped for want of memory, 2 runs: 1,553 to 1,856 s each on 16 vCPUs (AMD EPYC, Intel Xeon).", "r²SCAN single points of the bicrystal and the perfect crystal, in our DFT code, 2 runs (94 to 96 atoms): 1,696 to 1,829 s each on 32 vCPUs (AMD EPYC).", "search for the weakest cut, on the learned potential PET-MAD (94 atoms): 132 s on 16 vCPUs (AMD EPYC).", "r²SCAN relaxation and single point of the cleaved cell, in our DFT code, 2 runs (94 atoms): 2,290 to 3,052 s each on 32 vCPUs (AMD EPYC, Intel Xeon).", "PBEsol relaxation of the bulk, in our DFT code (2 atoms): 17 s on 16 vCPUs (AMD EPYC).", "PBEsol single points of the bicrystal and the perfect crystal, in our DFT code (94 atoms): 1,529 s on 16 vCPUs (AMD EPYC).", "PBEsol single point of the cleaved cell, in our DFT code (94 atoms): 901 s on 32 vCPUs (AMD EPYC).", "RPBE relaxation of the bulk, in our DFT code (2 atoms): 17 s on 16 vCPUs (AMD EPYC).", "RPBE single points of the bicrystal and the perfect crystal, in our DFT code (94 atoms): 1,584 s on 16 vCPUs (AMD EPYC).", "RPBE single point of the cleaved cell, in our DFT code (94 atoms): 1,145 s on 32 vCPUs (AMD EPYC).", "r²SCAN single points of the bicrystal and the perfect crystal, in our DFT code (92 atoms): 2,597 s on 16 vCPUs (AMD EPYC)."]}